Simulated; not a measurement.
{"material": "Bi(0001) on Li₂O(110) (antifluorite structure)", "family": "metal films on oxides and halides", "design": {"metal": "Bi(0001)", "substrate": "Li2O(110)"}, "interface": "Bi(0001) on Li₂O(110) (antifluorite structure)", "metal_structure": "α-arsenic", "model": "A clean film on a clean face, at 0 K. It is strained to a common cell with at least six of its atoms to a layer, and never to a smaller one or a multiple of that, even where the two lattices match, so it usually meets the face at many different sites. The work of adhesion is the work to part them, or twice the metal's surface energy if that is less. The contact angle follows from it by the Young–Dupré equation.", "method": "r²SCAN+rVV10 with PAW at 450 eV, in the DFT code. The learned potential PET-MAD searched for the face's reconstruction and the film's placing, and DFT relaxed the lowest that it found, with the ceramic's lower half held and the film's outer layers rigid. There is no dipole correction. Each material's crystal and surface energy, and an insulator's band edges, were calculated once beforehand, and aren't among this design's timed runs.", "check_against_measurements": {"summary": "The work of adhesion was compared with published wetting, mostly read at second hand (Harding 1970, Ogino 1973, Li 1992, Gladkikh 2015, and others). Nearly all is of liquid drops, whose works were divided by 0.78, the median ratio of the liquids' measured tensions to the calculated surface energies. On 46 pairs, changes were 0.73 J/m² off, against 0.84 for predicting none, but changes of substrate alone were no better than predicting none, and Fe, Co and Ni on silica came out about 1 J/m² too low. So the least change is supported only for a change of metal. A single contact angle, fitted to all pairs, does better, at 0.60. Pairs that reacted in the laboratory were left out, though some are allowed here, such as Ti on MgO. The angle was not scored, and the height and the barrier are unchecked. Three pairs that were found later, on Y₂O₃ and BaTiO₃, were missed by 0.4 to 0.6 J/m², and leave those figures nearly as they are. Only 16 of the listed crystals were compared, so the rest are unchecked, as are films of Sb, Bi and compounds.", "properties": {"work of adhesion": {"bar": "missed, with an error in a change of 0.73 J/m² where at most 0.45 was allowed, and 73% of signs right where 80% were needed", "least_change_taken_as_resolved": "0.8 J/m²"}}, "failed": {"a work of adhesion's change between two substrates": "an error in a change of 0.68 J/m², against a bar of 0.45 and 0.60 for predicting no change"}}, "warnings": ["There is no spin–orbit coupling, which weakens the bonds of metallic bismuth, and lowers the conduction edge of a compound of lead or bismuth."], "work_of_adhesion_J_per_m2": 0.34, "work_to_part_J_per_m2": 0.34, "work_to_part_before_sides_relax_J_per_m2": 0.35, "work_to_part_by_PET_MAD_J_per_m2": 0.16, "given_back_as_sides_relax_J_per_m2": {"film": 0.0, "ceramic": 0.01}, "contact_angle_degrees": 85, "metal_surface_energy_J_per_m2": 0.31, "ceramic_surface_energy_mean_of_both_faces_J_per_m2": 1.21, "first_layer_above_highest_ceramic_atom_angstrom": 2.92, "first_layer_to_nearest_ceramic_atom": {"Bi–Li": {"least_angstrom": 3.1, "mean_angstrom": 3.22, "film_atoms": 6, "film_atoms_near_the_least": 6, "near_means_within_angstrom": 0.35}, "Bi–O": {"least_angstrom": 3.07, "mean_angstrom": 3.46, "film_atoms": 6, "film_atoms_near_the_least": 2, "near_means_within_angstrom": 0.35}}, "in_the_top_angstrom_of_a_cell_of_the_bare_face": "2 Li and 1 O", "area_angstrom2": 103.0, "film_principal_strains": [0.0091, -0.0387], "angle_as_laid_between_film_shortest_in_plane_bond_and_face_shortest_repeat_degrees": 31.2, "k_mesh": [6, 1, 1], "electron_barrier_with_HSE06_edges_eV": 4.08, "ceramic_HSE06_gap_on_its_mesh_eV": 6.67, "barrier_range_over_the_middle_atoms_eV": 0.29, "barrier_definition": "The bulk's HSE06 conduction edge, lined up on the electrostatic potential at the slab's middle atoms, less the slab's r²SCAN+rVV10 Fermi level. The range is the span of those atoms' line-ups. That span is between single sites of a thin, relaxed slab, and isn't the mean's error. In 173 test designs the innermost atoms alone moved the mean by at most about 0.25 eV.", "bulk_HSE06_and_r2SCAN_edges_seconds_on_16_CPUs": 6, "crystals": ["Bi is indexed in R-3m, with a = 4.521 Å, c = 12.034 Å, as DFT relaxed it. It started from the Crystallography Open Database's entry 9009658, which PET-MAD relaxed first."], "structure_relaxed_by_PET_MAD": {"cell_angstrom": [[0.0, 4.562, 0.0], [-22.58, 0.0, 0.0], [0.0, 0.0, 32.068]], "elements": ["Li", "Li", "Li", "Li", "Li", "Li", "Li", "Li", "Li", "Li", "Li", "Li", "Li", "Li", "O", "O", "O", "O", "O", "O", "O", "Li", "Li", "Li", "Li", "Li", "Li", "Li", "O", "O", "O", "O", "O", "O", "O", "Li", "Li", "Li", "Li", "Li", "Li", "Li", "Li", "Li", "Li", "Li", "Li", "Li", "Li", "Li", "Li", "Li", "Li", "Li", "Li", "Li", "O", "O", "O", "O", "O", "O", "O", "Li", "Li", "Li", "Li", "Li", "Li", "Li", "Li", "Li", "Li", "Li", "Li", "Li", "Li", "O", "O", "O", "O", "O", "O", "O", "Li", "Li", "Li", "Li", "Li", "Li", "Li", "Li", "Li", "Li", "Li", "Li", "Li", "Li", "O", "O", "O", "O", "O", "O", "O", "Li", "Li", "Li", "Li", "Li", "Li", "Li", "O", "O", "O", "O", "O", "O", "O", "Li", "Li", "Li", "Li", "Li", "Li", "Li", "Bi", "Bi", "Bi", "Bi", "Bi", "Bi", "Bi", "Bi", "Bi", "Bi", "Bi", "Bi", "Bi", "Bi", "Bi", "Bi", "Bi", "Bi", "Bi", "Bi", "Bi", "Bi", "Bi", "Bi", "Bi", "Bi", "Bi", "Bi", "Bi", "Bi", "Bi", "Bi", "Bi", "Bi", "Bi", "Bi"], "positions_angstrom": [[-17.741, 1.026, 5.5], [-14.515, 1.026, 5.5], [-11.29, 1.026, 5.5], [-8.064, 1.026, 5.5], [-4.838, 1.026, 5.5], [-1.612, 1.026, 5.5], [-20.967, 1.026, 5.5], [-17.742, 3.53, 5.501], [-14.516, 3.53, 5.501], [-11.29, 3.53, 5.501], [-8.065, 3.53, 5.501], [-4.839, 3.53, 5.501], [-1.613, 3.53, 5.501], [-20.968, 3.53, 5.501], [-19.353, 4.559, 5.582], [-16.128, 4.559, 5.582], [-12.902, 4.559, 5.582], [-9.676, 4.559, 5.582], [-6.45, 4.559, 5.582], [-3.224, 4.559, 5.582], [-22.579, 4.559, 5.582], [-19.356, 3.417, 7.095], [-16.13, 3.417, 7.095], [-12.904, 3.417, 7.095], [-9.678, 3.417, 7.095], [-6.452, 3.417, 7.095], [-3.227, 3.417, 7.095], [-0.001, 3.417, 7.095], [-17.742, 2.279, 7.055], [-14.516, 2.279, 7.055], [-11.29, 2.279, 7.055], [-8.064, 2.279, 7.055], [-4.839, 2.279, 7.055], [-1.613, 2.279, 7.055], [-20.967, 2.279, 7.055], [-19.354, 1.14, 7.096], [-16.128, 1.14, 7.096], [-12.903, 1.14, 7.096], [-9.677, 1.14, 7.096], [-6.451, 1.14, 7.096], [-3.225, 1.14, 7.096], [-22.58, 1.14, 7.096], [-17.742, 1.14, 8.714], [-14.516, 1.14, 8.714], [-11.29, 1.14, 8.714], [-8.064, 1.14, 8.714], [-4.839, 1.14, 8.714], [-1.613, 1.14, 8.714], [-20.967, 1.14, 8.714], [-17.742, 3.421, 8.714], [-14.516, 3.421, 8.714], [-11.29, 3.421, 8.714], [-8.064, 3.421, 8.714], [-4.839, 3.421, 8.714], [-1.613, 3.421, 8.714], [-20.967, 3.421, 8.714], [-19.354, 0.0, 8.714], [-16.129, 0.0, 8.714], [-12.903, 0.0, 8.714], [-9.677, 0.0, 8.714], [-6.452, 0.0, 8.714], [-3.226, 0.0, 8.714], [0.0, 0.0, 8.714], [-19.357, 3.421, 10.324], [-16.128, 3.421, 10.326], [-12.901, 3.42, 10.33], [-9.674, 3.419, 10.324], [-6.45, 3.417, 10.332], [-3.229, 3.42, 10.326], [-0.003, 3.419, 10.335], [-19.359, 1.146, 10.33], [-16.128, 1.146, 10.328], [-12.903, 1.145, 10.328], [-9.674, 1.143, 10.326], [-6.452, 1.142, 10.326], [-3.228, 1.144, 10.329], [-0.002, 1.144, 10.328], [-17.74, 2.284, 10.309], [-14.516, 2.282, 10.32], [-11.291, 2.281, 10.308], [-8.064, 2.279, 10.306], [-4.836, 2.279, 10.307], [-1.609, 2.28, 10.311], [-20.964, 2.282, 10.318], [-17.742, 1.144, 11.93], [-14.519, 1.137, 11.942], [-11.282, 1.137, 11.931], [-8.065, 1.129, 11.936], [-4.842, 1.128, 11.936], [-1.615, 1.135, 11.937], [-20.972, 1.134, 11.945], [-17.746, 3.436, 11.927], [-14.519, 3.436, 11.94], [-11.271, 3.427, 11.932], [-8.072, 3.422, 11.936], [-4.828, 3.421, 11.94], [-1.637, 3.425, 11.94], [-20.96, 3.433, 11.942], [-19.352, 0.006, 11.99], [-16.127, 0.007, 11.989], [-12.904, 0.002, 11.988], [-9.678, -0.001, 11.978], [-6.451, -0.007, 11.982], [-3.223, -0.002, 11.981], [-22.577, -0.0, 11.991], [-19.336, 3.34, 13.552], [-16.151, 3.34, 13.539], [-12.873, 3.327, 13.515], [-9.674, 3.319, 13.568], [-6.452, 3.311, 13.517], [-3.234, 3.318, 13.593], [-0.024, 3.322, 13.512], [-17.739, 2.294, 13.439], [-14.52, 2.287, 13.474], [-11.294, 2.282, 13.443], [-8.067, 2.273, 13.44], [-4.838, 2.27, 13.442], [-1.608, 2.28, 13.451], [-20.962, 2.282, 13.472], [-19.34, 1.247, 13.541], [-16.147, 1.243, 13.549], [-12.883, 1.24, 13.529], [-9.677, 1.23, 13.54], [-6.455, 1.234, 13.534], [-3.229, 1.229, 13.531], [-22.599, 1.231, 13.554], [-32.838, 4.96, 16.647], [-29.075, 2.71, 16.655], [-25.32, 4.98, 16.617], [-21.589, 2.678, 16.45], [-17.846, 4.914, 16.422], [-36.582, 2.658, 16.411], [-34.111, 2.677, 18.216], [-30.305, 4.99, 18.288], [-26.519, 2.7, 18.251], [-22.741, 4.977, 18.171], [-19.032, 2.634, 18.064], [-37.864, 4.948, 18.034], [-35.105, 4.966, 20.944], [-31.342, 2.685, 20.944], [-27.578, 4.966, 20.944], [-23.815, 2.685, 20.944], [-20.052, 4.966, 20.944], [-16.288, 2.685, 20.944], [-32.596, 4.966, 22.556], [-28.833, 2.685, 22.556], [-25.069, 4.966, 22.556], [-21.306, 2.685, 22.556], [-17.542, 4.966, 22.556], [-36.359, 2.685, 22.556], [-33.85, 2.685, 24.955], [-30.087, 4.966, 24.955], [-26.324, 2.685, 24.955], [-22.56, 4.966, 24.955], [-18.797, 2.685, 24.955], [-37.614, 4.966, 24.955], [-35.105, 4.966, 26.568], [-31.342, 2.685, 26.568], [-27.578, 4.966, 26.568], [-23.815, 2.685, 26.568], [-20.052, 4.966, 26.568], [-16.288, 2.685, 26.568]]}, "structure_relaxed_by_DFT": {"cell_angstrom": [[0.0, 4.562, 0.0], [-22.58, 0.0, 0.0], [0.0, 0.0, 32.068]], "elements": ["Li", "Li", "Li", "Li", "Li", "Li", "Li", "Li", "Li", "Li", "Li", "Li", "Li", "Li", "O", "O", "O", "O", "O", "O", "O", "Li", "Li", "Li", "Li", "Li", "Li", "Li", "O", "O", "O", "O", "O", "O", "O", "Li", "Li", "Li", "Li", "Li", "Li", "Li", "Li", "Li", "Li", "Li", "Li", "Li", "Li", "Li", "Li", "Li", "Li", "Li", "Li", "Li", "O", "O", "O", "O", "O", "O", "O", "Li", "Li", "Li", "Li", "Li", "Li", "Li", "Li", "Li", "Li", "Li", "Li", "Li", "Li", "O", "O", "O", "O", "O", "O", "O", "Li", "Li", "Li", "Li", "Li", "Li", "Li", "Li", "Li", "Li", "Li", "Li", "Li", "Li", "O", "O", "O", "O", "O", "O", "O", "Li", "Li", "Li", "Li", "Li", "Li", "Li", "O", "O", "O", "O", "O", "O", "O", "Li", "Li", "Li", "Li", "Li", "Li", "Li", "Bi", "Bi", "Bi", "Bi", "Bi", "Bi", "Bi", "Bi", "Bi", "Bi", "Bi", "Bi", "Bi", "Bi", "Bi", "Bi", "Bi", "Bi", "Bi", "Bi", "Bi", "Bi", "Bi", "Bi", "Bi", "Bi", "Bi", "Bi", "Bi", "Bi", "Bi", "Bi", "Bi", "Bi", "Bi", "Bi"], "positions_angstrom": [[-17.741, 1.026, 5.5], [-14.515, 1.026, 5.5], [-11.29, 1.026, 5.5], [-8.064, 1.026, 5.5], [-4.838, 1.026, 5.5], [-1.612, 1.026, 5.5], [-20.967, 1.026, 5.5], [-17.742, 3.53, 5.501], [-14.516, 3.53, 5.501], [-11.29, 3.53, 5.501], [-8.065, 3.53, 5.501], [-4.839, 3.53, 5.501], [-1.613, 3.53, 5.501], [-20.968, 3.53, 5.501], [-19.353, 4.559, 5.582], [-16.128, 4.559, 5.582], [-12.902, 4.559, 5.582], [-9.676, 4.559, 5.582], [-6.45, 4.559, 5.582], [-3.224, 4.559, 5.582], [-22.579, 4.559, 5.582], [-19.356, 3.417, 7.095], [-16.13, 3.417, 7.095], [-12.904, 3.417, 7.095], [-9.678, 3.417, 7.095], [-6.452, 3.417, 7.095], [-3.227, 3.417, 7.095], [-0.001, 3.417, 7.095], [-17.742, 2.279, 7.055], [-14.516, 2.279, 7.055], [-11.29, 2.279, 7.055], [-8.064, 2.279, 7.055], [-4.839, 2.279, 7.055], [-1.613, 2.279, 7.055], [-20.967, 2.279, 7.055], [-19.354, 1.14, 7.096], [-16.128, 1.14, 7.096], [-12.903, 1.14, 7.096], [-9.677, 1.14, 7.096], [-6.451, 1.14, 7.096], [-3.225, 1.14, 7.096], [-22.58, 1.14, 7.096], [-17.742, 1.14, 8.714], [-14.516, 1.14, 8.714], [-11.29, 1.14, 8.714], [-8.064, 1.14, 8.714], [-4.839, 1.14, 8.714], [-1.613, 1.14, 8.714], [-20.967, 1.14, 8.714], [-17.742, 3.421, 8.714], [-14.516, 3.421, 8.714], [-11.29, 3.421, 8.714], [-8.064, 3.421, 8.714], [-4.839, 3.421, 8.714], [-1.613, 3.421, 8.714], [-20.967, 3.421, 8.714], [-19.354, 0.0, 8.714], [-16.129, 0.0, 8.714], [-12.903, 0.0, 8.714], [-9.677, 0.0, 8.714], [-6.452, 0.0, 8.714], [-3.226, 0.0, 8.714], [0.0, 0.0, 8.714], [-19.354, 3.419, 10.331], [-16.128, 3.419, 10.329], [-12.9, 3.419, 10.331], [-9.673, 3.42, 10.322], [-6.451, 3.42, 10.337], [-3.228, 3.42, 10.325], [-0.002, 3.419, 10.337], [-19.355, 1.143, 10.333], [-16.127, 1.143, 10.329], [-12.902, 1.143, 10.329], [-9.673, 1.143, 10.327], [-6.45, 1.144, 10.331], [-3.228, 1.143, 10.331], [-0.001, 1.143, 10.333], [-17.742, 2.281, 10.317], [-14.519, 2.281, 10.321], [-11.292, 2.282, 10.308], [-8.066, 2.282, 10.314], [-4.836, 2.282, 10.316], [-1.611, 2.282, 10.316], [-20.965, 2.281, 10.327], [-17.737, 1.137, 11.942], [-14.516, 1.13, 11.945], [-11.282, 1.137, 11.93], [-8.064, 1.138, 11.943], [-4.838, 1.138, 11.947], [-1.62, 1.138, 11.944], [-20.967, 1.131, 11.953], [-17.74, 3.428, 11.942], [-14.521, 3.426, 11.944], [-11.268, 3.427, 11.931], [-8.083, 3.429, 11.945], [-4.82, 3.429, 11.947], [-1.634, 3.428, 11.942], [-20.957, 3.426, 11.954], [-19.353, 0.001, 12.007], [-16.129, 0.0, 12.001], [-12.906, -0.0, 11.993], [-9.678, 0.003, 11.987], [-6.452, 0.002, 11.993], [-3.224, 0.004, 11.995], [-22.576, -0.0, 12.004], [-19.326, 3.333, 13.577], [-16.144, 3.333, 13.562], [-12.874, 3.326, 13.511], [-9.684, 3.339, 13.595], [-6.453, 3.325, 13.507], [-3.222, 3.34, 13.6], [-0.024, 3.327, 13.523], [-17.736, 2.286, 13.471], [-14.518, 2.276, 13.486], [-11.294, 2.284, 13.447], [-8.066, 2.284, 13.474], [-4.839, 2.284, 13.476], [-1.607, 2.285, 13.47], [-20.96, 2.276, 13.5], [-19.333, 1.234, 13.556], [-16.137, 1.233, 13.559], [-12.877, 1.229, 13.542], [-9.68, 1.24, 13.543], [-6.453, 1.232, 13.558], [-3.226, 1.242, 13.56], [-22.604, 1.228, 13.561], [-32.76, 4.941, 16.532], [-28.97, 2.683, 16.54], [-25.223, 4.945, 16.566], [-21.446, 2.701, 16.498], [-17.708, 4.954, 16.471], [-36.5, 2.706, 16.492], [-33.96, 2.665, 18.176], [-30.214, 4.963, 18.191], [-26.439, 2.666, 18.211], [-22.664, 4.986, 18.203], [-18.892, 2.673, 18.147], [-37.737, 4.99, 18.158], [-35.158, 4.964, 20.741], [-31.395, 2.684, 20.741], [-27.631, 4.964, 20.741], [-23.868, 2.684, 20.741], [-20.105, 4.964, 20.741], [-16.341, 2.684, 20.741], [-32.649, 4.964, 22.354], [-28.886, 2.684, 22.354], [-25.122, 4.964, 22.354], [-21.359, 2.684, 22.354], [-17.596, 4.964, 22.354], [-36.412, 2.684, 22.354], [-33.904, 2.684, 24.752], [-30.14, 4.964, 24.752], [-26.377, 2.684, 24.752], [-22.614, 4.964, 24.752], [-18.85, 2.684, 24.752], [-37.667, 4.964, 24.752], [-35.158, 4.964, 26.365], [-31.395, 2.684, 26.365], [-27.631, 4.964, 26.365], [-23.868, 2.684, 26.365], [-20.105, 4.964, 26.365], [-16.341, 2.684, 26.365]]}, "run_times": ["search of a film's placings with PET-MAD (162 atoms): 190 s on 16 vCPUs (AMD EPYC).", "r²SCAN+rVV10 relaxation of a slab, 5 runs (36 to 162 atoms): 28 to 233 s each on 16 vCPUs (AMD EPYC, Intel Xeon).", "r²SCAN+rVV10 levels of a slab (162 atoms): 60 s on 16 vCPUs (AMD EPYC)."]}